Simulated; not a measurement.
{"molecule": "InClBr", "what": "The cross section and rate for the ionisation of bromochloroindium by electrons, with its polarisability, in the gas", "formula": "BrClIn", "about": "Each species is calculated as one molecule in vacuum, in its lowest form found. Molecules are chosen to fill series, and some have never been made.", "series": ["The ions of MClBr, in the gas", "The ions of InBrX, in the gas", "The ions of InClX, in the gas", "The ions of InClₙBr, in the gas", "The ions of InCl₂₋ₙBrₙ, in the gas", "The ions of InClBrₙ, in the gas"], "method": {"structure": "The lowest form found of the neutral, a doublet, from starts that the learned potential OrbMol-v2 proposed. It was relaxed in ωB97X-D3(BJ), in PySCF.", "cross_section": "The binary-encounter-Bethe (BEB) model of Kim and Rudd (Phys. Rev. A 50, 3954), a formula with no fitted constant, on the binding and kinetic energies of Hartree–Fock orbitals from PySCF 2.15.1. Those are in def2-TZVP. The level with the largest share (97%) of the orbital that ωB97X-D3(BJ)'s ion lacks is moved to ωB97M-V's vertical ionisation energy, as is any that lies above that, and the others keep Hartree–Fock's energies, which are often too deep. The rates depend strongly on those levels, so they're rougher than the peak. It's the total over all the ions that a collision gives, but leaves out excitation followed by autoionisation. Orbitals of like energies are listed together. Atoms beyond Ne have that basis uncontracted, and SBKJC core potentials, after Huo and Kim (Chem. Phys. Lett. 319, 576). Ionisation from those cores is left out.", "on_G₀W₀'s_levels": "The same sum, on ωB97X-D3(BJ)'s orbitals in that basis, with their binding energies from PySCF's G₀W₀ (density-fitted, by analytic continuation), and with no level moved. Each estimates a band of the photoelectron spectrum, without spin–orbit coupling, though beyond about 20 eV a real band often breaks up into satellites. Levels that DFT puts deeper than 40 eV only keep DFT's energies, and are marked so. A level's make-up is Löwdin's, in the free atoms' orbitals. Each spin has levels of its own, which only roughly stand for the ion's multiplets.", "dipole_and_polarisability": "ωB97M-V without its VV10 term, in PySCF, with all electrons in x2c-TZVPPall and diffuse functions. The polarisability is the electronic part alone, from the dipole in small static fields."}, "checks_against_measurements": ["On 13 measured peak cross sections of main-group molecules (etchants, CO2 and halides of Si, Ga, Ge and Sn), BEB on Hartree–Fock's levels is off by a mean of 1.54 Å² (20.6%), and it misses the limits that were set beforehand (20% in values, 50% in their differences, and 85% of those with the right sign). Its mean signed error is -9.8%, and its largest is 3.71 Å². Its differences between related molecules are 38% off, and 10 of the 11 that are clearly not zero have the right sign. On those 13, BEB on G₀W₀'s levels is off by 22.7%, and misses the limits too. On 7 more (alcohols, oxides of nitrogen and C2H2), which are too few to judge, the two are off by 12.5% and 20.6%, or 16.1% and 19.5% with a rough value for SiMe4.", "The rates, and the cross sections away from the peak, aren't checked.", "On 240 measured photoelectron bands up to 20 eV, of 50 small closed-shell molecules with no metal (matched in order), G₀W₀ is off by a mean of 0.24 eV (1.6%) and at most 1.0 eV, which passes the limit of 3% that was set beforehand. On 58 measured first bands of closed shells, many with heavy atoms, G₀W₀ is off by a mean of 0.15 eV (1.3%) and at most 0.5 eV, which passes the limit of 3% that was set beforehand. Radicals' aren't checked.", "On 16 measured polarisabilities (of hydrides, halides, three metallocenes and OsO4), ωB97M-V is off by a mean of 0.31 Å³ (3.6%), which passes the limit of 6% that was set beforehand, as do its trends. It had no case like this one, so this counts as unchecked."], "vertical_ionisation_energy_eV": {"ωB97M-V": 8.91, "PBE0-D3(BJ)": 8.91, "r²SCAN-D4": 8.96, "B2GP-PLYP-D3(BJ)": 8.9, "CCSD(T)": 8.87}, "Hartree–Fock_orbitals_[binding_eV,kinetic_eV,electrons]": [[9.3, 21.0, 1, "moved to the ionisation energy"], [11.5, 18.3, 4], [12.1, 22.6, 1], [12.5, 22.2, 4], [13.2, 22.0, 1], [14.4, 20.7, 1], [15.4, 20.1, 1], [27.1, 28.8, 1], [27.5, 32.7, 1], [28.0, 49.6, 1], [28.3, 55.8, 1], [29.6, 122.7, 6], [29.9, 106.5, 2], [30.3, 83.4, 2], [99.0, 89.6, 6], [146.3, 59.7, 2]], "BEB_cross_section_Å²": {"10 eV": 0.121, "12 eV": 0.48, "15 eV": 2.23, "20 eV": 5.03, "30 eV": 8.17, "50 eV": 10.6, "70 eV": 10.9, "100 eV": 10.4, "200 eV": 8.17, "500 eV": 4.82, "1000 eV": 2.94}, "its_peak": {"eV": 67, "Å²": 10.9}, "BEB_rate_coefficient_for_Maxwellian_electrons_m³_per_s": {"kT = 2 eV": {"value": 3.5e-16, "with_the_methods'_highest_and_lowest_ionisation_energies": [3.5e-16, 3.6e-16]}, "kT = 3 eV": {"value": 2.8e-15, "with_the_methods'_highest_and_lowest_ionisation_energies": [2.8e-15, 2.8e-15]}, "kT = 5 eV": {"value": 1.8e-14, "with_the_methods'_highest_and_lowest_ionisation_energies": [1.8e-14, 1.8e-14]}, "kT = 10 eV": {"value": 8.5e-14, "with_the_methods'_highest_and_lowest_ionisation_energies": [8.5e-14, 8.5e-14]}}, "on_G₀W₀'s_levels": {"G₀W₀_levels_[binding_eV,kinetic_eV,electrons,make-up]": [[9.0, 23.0, 1, "39% In 5s, 24% Br 4p"], [10.9, 19.1, 4, "88% Br 4p"], [11.6, 22.6, 2, "80% Cl 3p"], [11.8, 22.2, 3, "73% Cl 3p"], [12.4, 22.9, 1, "45% Br 4p, 45% Cl 3p"], [13.9, 20.8, 1, "37% Cl 3p, 33% In 5s"], [14.6, 20.5, 1, "40% In 5s, 32% Cl 3p"], [23.6, 56.9, 1, "43% Br 4s, 36% In 4d"], [24.0, 64.8, 2, "44% In 4d, 26% Br 4s"], [24.3, 71.3, 1, "50% In 4d, 27% Cl 3s"], [25.7, 78.2, 2, "63% In 4d, 32% Br 4s"], [25.9, 63.3, 2, "50% In 4d, 44% Cl 3s"], [25.9, 121.1, 6, "100% In 4d"], [86.5, 89.9, 6, "100% In 4p", "DFT's"], [129.6, 60.5, 2, "100% In 4s", "DFT's"]], "BEB_cross_section_Å²": {"10 eV": 0.101, "12 eV": 0.694, "15 eV": 2.78, "20 eV": 5.76, "30 eV": 9.21, "50 eV": 11.8, "70 eV": 12.1, "100 eV": 11.5, "200 eV": 8.97, "500 eV": 5.28, "1000 eV": 3.22}, "its_peak": {"eV": 66, "Å²": 12.1}, "BEB_rate_coefficient_for_Maxwellian_electrons_m³_per_s": {"kT = 2 eV": 4.3e-16, "kT = 3 eV": 3.4e-15, "kT = 5 eV": 2.1e-14, "kT = 10 eV": 9.6e-14}, "agreement": "Its first level, at 9.02 eV, is 1% above ωB97M-V's vertical ionisation energy without its spin–orbit shift. Its peak is 10% above that on Hartree–Fock's levels, and its rate at kT = 3 eV is 20% above theirs."}, "in_ωB97M-V": {"dipole_moment_D": 2.46, "mean_polarisability_Å³": 11.8}, "atoms_in_ωB97X-D3(BJ)_Å": "In 0.000 0.000 0.000; Cl -2.126 -0.666 0.708; Br 1.280 -1.500 -1.490", "run_times": ["ωB97X-D3(BJ) relaxations of a neutral species, with its vibrations, and its single points in four functionals and with spin–orbit coupling, and its ions at that structure, its Hartree–Fock orbitals and its dipole in small fields, in PySCF (3 atoms): 214 s on 4 vCPUs (AMD EPYC).", "ωB97X-D3(BJ) single points of a neutral and its cation, with the neutral's Hartree–Fock orbitals and G0W0 levels, in PySCF (3 atoms): 80 s on 4 vCPUs (AMD EPYC)."]}